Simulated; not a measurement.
{"formula": "CuV2S4", "space_group": "Fd-3m", "property": "magnetic order and moments", "units": {"net spin moment": "μB per formula unit", "spin moment of Cu": "μB", "spin moment of V": "μB"}, "notes": ["An atom's calculated moment is the spin within a sphere whose radius is about 0.4 of its shortest bond. That isn't what is measured: in an ionic crystal it leaves out part of the ion's spin, a tenth in one test. So no difference from a measured moment is worked out.", "A hybrid's magnetic order is among a few collinear orders from r²SCAN's search.", "A ground state's net spin moment is of the spins alone.", "A ground state's spin moment of Cu is of the spin within an atomic sphere.", "A ground state's spin moment of V is of the spin within an atomic sphere.", "A ground state's magnetic order is among collinear orders.", "The starting structure is a calculated one from the Materials Project, with 14 atoms in the primitive cell.", "The ground states with a U are in PBE+U (U = 2.4 eV on V).", "Each ground state has the lowest of a few collinear magnetic orders, which needn't be the real crystal's.", "A method without structure_from relaxed the crystal itself. Its time sums all of its runs on this crystal, with any search of magnetic orders. A method with structure_from starts from that ground state, whose runs its time leaves out, and so does one with relaxed_again_from, which then relaxes the crystal by its own method. Runs on elements and free atoms, which many crystals share, are mostly left out too. Machines differ, so like runs' times can differ severalfold. K-points are counted before symmetry."], "notes_on_several_methods": [{"methods": ["LDA", "AM05", "BLYP", "PBE", "PBEsol", "revPBE", "RPBE", "BEEF-vdW", "optB86b-vdW", "optB88-vdW", "PBE+D3", "rev-vdW-DF2", "revPBE+D3", "rVV10", "vdW-DF-cx", "vdW-DF2", "vdW-DF3-opt2", "LAK", "MS2", "OFR2", "revTPSS", "r²SCAN", "r²SCAN+D3", "r²SCAN+D4", "r²SCAN+rVV10", "SCAN"], "note": "The ground state's runs didn't search the filling of the open d or f shell, so a state of lower energy, perhaps with a gap, may have been missed."}], "calculated": {"the local density approximation": [{"method": "LDA", "program": "our DFT code", "qualified_as": {"magnetic order": "undecided", "net spin moment": "in its own antiferromagnetic order"}, "values": {"magnetic order": "antiferromagnetic", "net spin moment": 0.0, "spin moment of Cu": 0.0, "spin moment of V": 0.31}, "vCPU_hours": 0.69, "longest_run": "Our DFT code, LDA single point with band energies (14 atoms, 432 k-points, bands at 171 k-points, spin-polarised): 50 s on 16 vCPUs (Intel Xeon)"}], "GGAs": [{"method": "AM05", "program": "VASP 6.6.1", "qualified_as": {"net spin moment": "in its own antiferromagnetic order"}, "values": {"magnetic order": "antiferromagnetic", "net spin moment": 0.0, "spin moment of Cu": 0.0, "spin moment of V": 0.86}, "notes_on_the_results": {"notes": ["Its relaxed structure has space group I4_122."]}}, {"method": "BLYP", "program": "our DFT code", "qualified_as": {"magnetic order": "undecided", "net spin moment": "in its own antiferromagnetic order"}, "values": {"magnetic order": "antiferromagnetic", "net spin moment": 0.0, "spin moment of Cu": 0.0, "spin moment of V": 1.25}, "vCPU_hours": 1.0, "longest_run": "Our DFT code, BLYP single point (28 atoms, 64 k-points, spin-polarised, light settings): 54 s on 4 vCPUs (Intel Xeon)"}, {"method": "PBE", "program": "our DFT code", "qualified_as": {"net spin moment": "in its own antiferromagnetic order"}, "values": {"magnetic order": "antiferromagnetic", "net spin moment": 0.0, "spin moment of Cu": 0.0, "spin moment of V": 1.14}, "vCPU_hours": 0.65, "longest_run": "Our DFT code, PBE single point (28 atoms, 64 k-points, spin-polarised, light settings): 71 s on 4 vCPUs (Intel Xeon)"}, {"method": "PBEsol", "program": "our DFT code", "qualified_as": {"net spin moment": "in its own antiferromagnetic order"}, "caution": "Some of these results are doubtful; see the notes after them.", "values": {"magnetic order": "antiferromagnetic", "net spin moment": 0.0, "spin moment of Cu": 0.0, "spin moment of V": 0.9}, "vCPU_hours": 0.79, "longest_run": "Our DFT code, PBEsol single point (14 atoms, 4×4×4 k-mesh, spin-polarised, light settings): 75 s on 4 vCPUs (Intel Xeon)", "notes_on_the_results": {"notes": ["The order that is lowest in the list has no final run to set against this one, so the pattern of the opposed spins is in doubt."]}}, {"method": "revPBE", "program": "our DFT code", "qualified_as": {"magnetic order": "undecided", "net spin moment": "in its own antiferromagnetic order"}, "values": {"magnetic order": "antiferromagnetic", "net spin moment": 0.0, "spin moment of Cu": 0.0, "spin moment of V": 1.23}, "vCPU_hours": 0.79, "longest_run": "Our DFT code, revPBE single point (28 atoms, 64 k-points, spin-polarised, light settings): 64 s on 4 vCPUs (Intel Xeon)"}, {"method": "RPBE", "program": "our DFT code", "qualified_as": {"magnetic order": "undecided"}, "values": {"magnetic order": "ferromagnetic", "net spin moment": 3.0, "spin moment of Cu": 0.11, "spin moment of V": 1.45}, "vCPU_hours": 1.1, "longest_run": "Our DFT code, RPBE single point (28 atoms, 64 k-points, spin-polarised, light settings): 74 s on 4 vCPUs (Intel Xeon)"}], "GGAs with dispersion forces": [{"method": "BEEF-vdW", "program": "VASP 6.6.1", "values": {"magnetic order": "ferromagnetic", "net spin moment": 3.0, "spin moment of Cu": 0.11, "spin moment of V": 1.48}}, {"method": "optB86b-vdW", "program": "VASP 6.6.1", "qualified_as": {"net spin moment": "in its own antiferromagnetic order"}, "values": {"magnetic order": "antiferromagnetic", "net spin moment": 0.0, "spin moment of Cu": 0.0, "spin moment of V": 1.09}}, {"method": "optB88-vdW", "program": "VASP 6.6.1", "qualified_as": {"net spin moment": "in its own antiferromagnetic order"}, "values": {"magnetic order": "antiferromagnetic", "net spin moment": 0.0, "spin moment of Cu": 0.0, "spin moment of V": 1.16}}, {"method": "PBE+D3", "program": "our DFT code", "qualified_as": {"net spin moment": "in its own antiferromagnetic order"}, "values": {"magnetic order": "antiferromagnetic", "net spin moment": 0.0, "spin moment of Cu": 0.0, "spin moment of V": 1.04}, "vCPU_hours": 0.81, "longest_run": "Our DFT code, PBE+D3 single point (28 atoms, 108 k-points, spin-polarised, light settings): 29 s on 16 vCPUs (AMD EPYC)"}, {"method": "rev-vdW-DF2", "program": "VASP 6.6.1", "qualified_as": {"net spin moment": "in its own antiferromagnetic order"}, "values": {"magnetic order": "antiferromagnetic", "net spin moment": 0.0, "spin moment of Cu": 0.0, "spin moment of V": 1.08}}, {"method": "revPBE+D3", "program": "our DFT code", "qualified_as": {"magnetic order": "undecided", "net spin moment": "in its own antiferromagnetic order"}, "values": {"magnetic order": "antiferromagnetic", "net spin moment": 0.0, "spin moment of Cu": 0.0, "spin moment of V": 1.04}, "vCPU_hours": 2.1, "longest_run": "Our DFT code, revPBE+D3 relaxation (14 atoms, 384 k-points, spin-polarised, 3 steps): 97 s on 16 vCPUs (Intel Xeon)"}, {"method": "rVV10", "program": "VASP 6.6.1", "qualified_as": {"net spin moment": "in its own antiferromagnetic order"}, "values": {"magnetic order": "antiferromagnetic", "net spin moment": 0.0, "spin moment of Cu": 0.0, "spin moment of V": 1.17}}, {"method": "vdW-DF-cx", "program": "VASP 6.6.1", "qualified_as": {"net spin moment": "in its own antiferromagnetic order"}, "values": {"magnetic order": "antiferromagnetic", "net spin moment": 0.0, "spin moment of Cu": 0.0, "spin moment of V": 1.03}}, {"method": "vdW-DF2", "program": "VASP 6.6.1", "values": {"magnetic order": "ferromagnetic", "net spin moment": 3.0, "spin moment of Cu": 0.09, "spin moment of V": 1.44}}, {"method": "vdW-DF3-opt2", "program": "VASP 6.6.1", "qualified_as": {"net spin moment": "in its own antiferromagnetic order"}, "values": {"magnetic order": "antiferromagnetic", "net spin moment": 0.0, "spin moment of Cu": 0.0, "spin moment of V": 1.05}}], "meta-GGAs": [{"method": "LAK", "program": "VASP 6.6.1", "values": {"magnetic order": "ferromagnetic", "net spin moment": 3.0, "spin moment of Cu": 0.16, "spin moment of V": 1.53}}, {"method": "MS2", "program": "VASP 6.6.1", "notes": ["In our tests on magnetic metals, MS2's runs in VASP on one structure settled in states up to 0.17 eV per atom apart."], "values": {"magnetic order": "ferrimagnetic", "net spin moment": 1.91, "spin moment of Cu": 0.04, "spin moment of V": 1.48}, "notes_on_the_results": {"notes": ["Its ground state is ferrimagnetic by opposed spins, unequal in size or number, on sites that are all alike in the starting structure."]}}, {"method": "OFR2", "program": "VASP 6.6.1", "qualified_as": {"net spin moment": "in its own antiferromagnetic order"}, "values": {"magnetic order": "antiferromagnetic", "net spin moment": 0.0, "spin moment of Cu": 0.0, "spin moment of V": 1.24}}, {"method": "revTPSS", "program": "VASP 6.6.1", "qualified_as": {"net spin moment": "in its own antiferromagnetic order"}, "values": {"magnetic order": "antiferromagnetic", "net spin moment": 0.0, "spin moment of Cu": 0.0, "spin moment of V": 1.22}}, {"method": "r²SCAN", "program": "our DFT code", "notes": ["In our tests r²SCAN made most magnetic metals' net moments too large, a few by over half. A weak moment can be several times too large, and even a large one may not be real."], "values": {"magnetic order": "ferromagnetic", "net spin moment": 3.0, "spin moment of Cu": 0.12, "spin moment of V": 1.47}, "vCPU_hours": 0.88, "longest_run": "Our DFT code, r²SCAN single point (28 atoms, 64 k-points, spin-polarised, light settings): 36 s on 16 vCPUs (Intel Xeon)"}, {"method": "r²SCAN", "program": "VASP 6.6.1", "notes": ["In our tests r²SCAN made most magnetic metals' net moments too large, a few by over half. A weak moment can be several times too large, and even a large one may not be real."], "values": {"magnetic order": "ferromagnetic", "net spin moment": 3.0, "spin moment of Cu": 0.12, "spin moment of V": 1.47}}, {"method": "r²SCAN+D3", "program": "our DFT code", "notes": ["In our tests, without D3, r²SCAN made most magnetic metals' net moments too large, a few by over half. A weak moment can be several times too large, and even a large one may not be real."], "values": {"magnetic order": "ferromagnetic", "net spin moment": 3.0, "spin moment of Cu": 0.11, "spin moment of V": 1.45}, "vCPU_hours": 0.76, "longest_run": "Our DFT code, r²SCAN+D3 single point with band energies (14 atoms, 7×7×7 k-mesh, bands at 2 k-points, spin-polarised): 35 s on 4 vCPUs (Intel Xeon)"}, {"method": "r²SCAN+D4", "program": "our DFT code", "notes": ["In our tests, without D4, r²SCAN made most magnetic metals' net moments too large, a few by over half. A weak moment can be several times too large, and even a large one may not be real."], "values": {"magnetic order": "ferromagnetic", "net spin moment": 3.0, "spin moment of Cu": 0.12, "spin moment of V": 1.46}, "vCPU_hours": 1.0, "longest_run": "Our DFT code, r²SCAN+D4 single point (28 atoms, 64 k-points, spin-polarised, light settings): 54 s on 16 vCPUs (Intel Xeon)"}, {"method": "r²SCAN+rVV10", "program": "our DFT code", "notes": ["In our tests, without rVV10, r²SCAN made most magnetic metals' net moments too large, a few by over half. A weak moment can be several times too large, and even a large one may not be real."], "values": {"magnetic order": "ferromagnetic", "net spin moment": 3.0, "spin moment of Cu": 0.12, "spin moment of V": 1.46}, "vCPU_hours": 0.97, "longest_run": "Our DFT code, r²SCAN+rVV10 relaxation (14 atoms, 6×6×6 k-mesh, spin-polarised, 5 steps): 40 s on 16 vCPUs (Intel Xeon)"}, {"method": "SCAN", "program": "VASP 6.6.1", "values": {"magnetic order": "ferromagnetic", "net spin moment": 3.0, "spin moment of Cu": 0.12, "spin moment of V": 1.46}}], "functionals with a Hubbard U": [{"method": "PBE+U", "program": "our DFT code", "values": {"magnetic order": "ferromagnetic", "net spin moment": 3.14, "spin moment of Cu": 0.18, "spin moment of V": 1.7}, "vCPU_hours": 4.5, "longest_run": "Our DFT code, PBE+U search for the lowest filling of the orbitals (14 atoms, 2×2×2 k-mesh, spin-polarised, light settings): 5.6 min on 4 vCPUs (Intel Xeon)"}], "hybrid functionals": [{"method": "B3LYP", "program": "our DFT code", "qualified_as": {"magnetic order": "undecided"}, "values": {"magnetic order": "ferromagnetic", "net spin moment": 3.05, "spin moment of Cu": 0.1, "spin moment of V": 1.72}, "vCPU_hours": 57, "longest_run": "Our DFT code, B3LYP relaxation (14 atoms, 4×4×4 k-mesh, spin-polarised, 6 steps): 72 min on 16 vCPUs (Intel Xeon)"}, {"method": "HSE06", "program": "our DFT code", "qualified_as": {"magnetic order": "undecided"}, "values": {"magnetic order": "ferromagnetic", "net spin moment": 3.05, "spin moment of Cu": 0.1, "spin moment of V": 1.7}, "vCPU_hours": 41, "longest_run": "Our DFT code, HSE06 relaxation (14 atoms, 4×4×4 k-mesh, spin-polarised, 4 steps): 41 min on 16 vCPUs (Intel Xeon)"}, {"method": "HSE06+D3", "program": "our DFT code", "qualified_as": {"magnetic order": "undecided"}, "values": {"magnetic order": "ferromagnetic", "net spin moment": 3.05, "spin moment of Cu": 0.09, "spin moment of V": 1.64}, "vCPU_hours": 48, "longest_run": "Our DFT code, HSE06+D3 relaxation (14 atoms, 4×4×4 k-mesh, spin-polarised, 4 steps): 78 min on 16 vCPUs (Intel Xeon)"}, {"method": "HSEsol", "program": "our DFT code", "qualified_as": {"magnetic order": "undecided"}, "values": {"magnetic order": "ferromagnetic", "net spin moment": 3.05, "spin moment of Cu": 0.09, "spin moment of V": 1.64}, "vCPU_hours": 34, "longest_run": "Our DFT code, HSEsol relaxation (14 atoms, 4×4×4 k-mesh, spin-polarised, 5 steps): 31 min on 16 vCPUs (AMD EPYC)"}, {"method": "PBE0", "program": "our DFT code", "qualified_as": {"magnetic order": "undecided"}, "values": {"magnetic order": "ferromagnetic", "net spin moment": 3.05, "spin moment of Cu": 0.1, "spin moment of V": 1.72}, "vCPU_hours": 62, "longest_run": "Our DFT code, PBE0 relaxation (14 atoms, 4×4×4 k-mesh, spin-polarised, 5 steps): 67 min on 16 vCPUs (Intel Xeon)"}, {"method": "r²SCAN0", "program": "our DFT code", "qualified_as": {"magnetic order": "its energy against the other sort of order wasn't established"}, "values": {"magnetic order": "ferrimagnetic", "net spin moment": 3.0, "spin moment of Cu": 0.53, "spin moment of V": 1.75}, "vCPU_hours": 62, "longest_run": "Our DFT code, r²SCAN0 relaxation (14 atoms, 4×4×4 k-mesh, spin-polarised, 8 steps): 59 min on 16 vCPUs (AMD EPYC)", "notes_on_the_results": {"notes": ["Its relaxed structure has space group Imma, to within 0.1 Å."]}}, {"method": "r²SCANh", "program": "our DFT code", "qualified_as": {"magnetic order": "undecided"}, "values": {"magnetic order": "ferromagnetic", "net spin moment": 3.02, "spin moment of Cu": 0.13, "spin moment of V": 1.64}, "vCPU_hours": 27, "longest_run": "Our DFT code, r²SCANh relaxation (14 atoms, 4×4×4 k-mesh, spin-polarised, 4 steps): 20 min on 16 vCPUs (AMD EPYC)"}]}}